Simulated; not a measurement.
{"material": "amorphous SiO₂/largely crystalline HfO₂ with an oxide layer of 75% Nb and 25% Sc", "family": "dipole layers between amorphous silica and largely crystalline hafnia", "design": {"dopant": "Sc", "codopant": "Nb", "share": 75}, "added_cations_1e14_per_cm2": {"Nb": 5.44, "Sc": 1.81}, "method": "Learned potentials made this structure. NEP89 quenched the two films, and PET-MAD relaxed them, and then, with every mass set to 25 u, melted the middle of the stack at 5000 K, held it at 3200 K for 4.5 ps, cooled it to 1400 K in 9 ps and then to 100 K, and relaxed it. r²SCAN at 500 eV (PAW, Γ point, dipole correction) then relaxed it for up to 12 steps, towards 0.12 eV/Å. Atoms tagged 0 stayed where the potentials put them, and those tagged 2 moved as one body. The undoped stacks' and crystalline oxides' values were calculated beforehand in the DFT code, with the same PAW files. A threshold shift is the vacuum step of a blank, which is the same stack with a layer of HfO₂, less this stack's.", "check_against_measurements": "This method missed its check: for six elements, differences between mean shifts were 0.32 V off, where 0.25 was allowed and predicting no change gives 0.44. That supports a large change's direction, and not its size. The other quantities are unchecked. No measured shift was compared for Nb. Measured with Sc alone, in other stacks: −0.05 V for a whole film of its oxide, with fixed charge taken out (Adachi et al., ECS Transactions 11(4), 157, 2007).", "limits": "There is no silicon channel, gate metal or fixed charge, and the layer was put at the interface by hand. The potentials have no explicit long-range electrostatics. PET-MAD's energies favour large dipoles more than r²SCAN's do, so it probably exaggerates differences between layers. The slab's free faces can set its gap. The melt's height is fixed by an assumed volume for each oxide, which the added thickness mostly repeats.", "note": "This is one small glass. Its step scatters from glass to glass by 0.6 to 1.2 V, depending on the layer, so only the mean of many is a prediction. A state's shares are as the DFT code divides it among the atoms, and another division would give other shares.", "zero_of_the_shifts": "The blank only adds HfO₂ to HfO₂, which should shift nothing, yet its vacuum step lies 0.26 ± 0.05 V from that of the stack with no layer, for an unknown cause. So the zero of these shifts is unsure by about that much, and those from the blank were mostly more negative than the measured ones. This layer's mean shift is negative from the blank and positive from the stack with no layer, so the calculation doesn't show which way it moves a threshold.", "threshold_shift_of_all_cells_V": {"mean": -0.205, "standard_error": 0.066, "cells": 126, "mean_from_the_stack_with_no_layer": 0.056}, "r2SCAN": {"vacuum_step_hafnia_less_silica_eV": -1.74, "slab_gap_eV": 3.639, "highest_filled_state_shares": {"O": 0.96, "Si": 0.0, "Hf": 0.04, "Sc": 0.0, "Nb": 0.0}, "lowest_empty_state_shares": {"O": 0.34, "Si": 0.0, "Hf": 0.06, "Sc": 0.01, "Nb": 0.59}, "threshold_shift_V": 0.114, "largest_force_left_eV_per_angstrom": 0.12, "dopants": {"Nb": {"effective_coordination_number": 5.1, "oxygen_bond_angstrom": 1.949, "share_of_its_oxygens_on_Si": 0.11, "share_of_its_oxygens_on_Hf": 0.67}, "Sc": {"effective_coordination_number": 5.15, "oxygen_bond_angstrom": 2.079, "share_of_its_oxygens_on_Si": 0.1, "share_of_its_oxygens_on_Hf": 0.5}}, "Si_O_Si_bridges": 45, "oxygens_on_one_Si": 6, "O_O_bonds": 0}, "structure_from_the_learned_potentials": {"cell_angstrom": [10.5, 10.5, 30.0], "elements": "O Si O O O O O O O O O O O Si Si Si O O Si Si O O O O Si Si O Si Si O Si O Si O O O O Si O Si Si O O O Si O O O O O Si O O O O O O O Si O Si O Si O O Si Si Si Si O O O O Hf O O O Hf O O O Hf O O Hf O O Hf Hf O O Hf O O O O Hf O O O O Hf Hf O Hf O Hf Hf O Hf O O O Hf O O Hf O O Hf O O O Hf Hf O Hf O O O O Hf Hf O O Hf O O O O O Hf O O O O Sc O O Nb O Nb Sc O O O Nb O O O O Nb O O Nb O Nb O O O", "tags": "10011000111011110011001000001110011011000111110101101001111000011100110012112122211122112221111112212122222121121222112122112111221221122111222111111111111111111111111111", "positions_angstrom": [[3.303, 7.616, 15.585], [8.002, 7.991, 6.287], [7.133, 3.147, 7.658], [8.022, 6.417, 9.56], [1.155, 6.304, 10.613], [8.863, 3.274, 5.75], [6.727, 7.056, 5.9], [1.797, 2.548, 8.737], [10.43, 7.798, 12.382], [4.911, 5.631, 13.281], [3.265, 7.859, 10.193], [3.029, 1.208, 6.823], [9.67, 10.421, 12.066], [4.954, 0.108, 12.362], [9.13, 4.091, 12.946], [1.38, 4.3, 13.972], [7.755, 9.486, 5.625], [6.931, 1.698, 5.401], [4.935, 4.972, 11.788], [2.5, 1.6, 13.59], [6.109, 5.636, 8.033], [7.339, 0.576, 7.762], [10.428, 2.404, 10.853], [2.779, 5.827, 8.639], [5.842, 5.8, 6.446], [6.678, 1.872, 8.528], [9.803, 2.257, 8.206], [6.895, 0.259, 6.203], [4.462, 8.858, 9.72], [1.376, 5.669, 13.102], [0.358, 6.282, 12.011], [10.271, 7.116, 8.418], [10.006, 3.238, 6.887], [1.418, 0.99, 12.559], [5.451, 3.42, 11.8], [5.298, 10.439, 6.205], [5.985, 5.676, 10.788], [6.718, 2.406, 11.641], [10.113, 4.796, 7.333], [2.876, 5.554, 7.039], [8.895, 7.682, 9.077], [7.036, 2.09, 10.074], [8.071, 3.017, 12.319], [4.727, 9.936, 10.91], [9.238, 8.85, 11.978], [0.002, 3.48, 13.594], [8.03, 8.326, 7.872], [3.496, 5.265, 11.098], [1.516, 6.285, 6.454], [0.998, 7.984, 16.88], [0.293, 0.878, 11.449], [4.183, 9.732, 8.371], [6.344, 0.967, 12.326], [0.881, 2.665, 6.238], [4.234, 6.1, 6.315], [9.0, 8.638, 10.369], [4.803, 9.379, 13.451], [7.498, 2.042, 20.83], [2.699, 6.327, 10.157], [3.01, 3.944, 6.846], [10.464, 6.344, 6.994], [6.355, 4.455, 5.631], [4.367, 0.51, 7.408], [9.545, 5.305, 11.952], [0.7, 0.408, 9.897], [6.419, 6.408, 9.436], [2.219, 2.569, 7.157], [7.271, 3.165, 6.045], [0.419, 1.944, 9.344], [5.739, 7.892, 9.432], [9.401, 7.14, 5.988], [5.075, 1.674, 8.311], [9.961, 10.212, 18.59], [9.183, 10.028, 24.171], [8.752, 7.52, 16.289], [3.929, 2.082, 17.315], [5.682, 8.564, 22.778], [5.622, 0.785, 17.267], [2.183, 0.787, 22.591], [2.183, 3.312, 22.779], [7.433, 0.821, 24.547], [9.285, 6.179, 20.474], [4.102, 5.348, 16.392], [7.397, 6.837, 20.952], [7.432, 7.445, 23.067], [3.931, 6.072, 24.538], [3.965, 9.864, 20.835], [2.386, 0.938, 17.069], [2.183, 10.029, 24.172], [3.934, 8.88, 24.598], [9.181, 0.781, 22.588], [5.864, 0.39, 20.538], [2.49, 10.075, 18.744], [8.379, 4.644, 14.283], [6.339, 9.973, 15.808], [0.446, 1.27, 20.988], [7.388, 3.056, 18.833], [3.933, 0.822, 24.542], [2.183, 8.562, 22.78], [8.79, 3.512, 17.104], [5.683, 6.038, 22.586], [3.983, 3.288, 19.224], [3.932, 2.197, 23.072], [9.182, 3.307, 22.782], [5.683, 4.781, 24.168], [7.43, 3.631, 24.597], [3.931, 7.448, 23.069], [0.485, 3.651, 18.496], [7.432, 8.879, 24.594], [2.12, 5.939, 20.365], [2.061, 2.217, 19.03], [0.434, 3.628, 24.597], [9.45, 2.3, 19.074], [5.684, 10.03, 24.171], [9.184, 8.558, 22.779], [0.43, 6.07, 24.547], [9.079, 0.706, 20.364], [3.819, 2.043, 20.912], [9.186, 6.031, 22.586], [2.304, 0.751, 20.46], [2.177, 6.036, 22.588], [3.933, 3.631, 24.597], [0.438, 4.694, 20.266], [2.162, 6.13, 16.856], [0.432, 7.442, 23.072], [0.536, 1.953, 17.005], [5.567, 6.041, 20.398], [5.817, 4.392, 19.251], [0.433, 8.878, 24.599], [7.432, 6.072, 24.539], [8.391, 4.864, 19.228], [2.182, 4.78, 24.17], [7.432, 2.194, 23.073], [0.509, 7.2, 20.958], [5.598, 1.876, 19.175], [0.433, 2.193, 23.071], [5.682, 3.314, 22.777], [9.32, 9.974, 16.136], [9.24, 7.356, 18.791], [2.56, 7.237, 18.782], [5.685, 0.788, 22.59], [9.183, 4.779, 24.171], [0.43, 0.819, 24.543], [6.972, 5.24, 16.331], [7.547, 9.925, 20.606], [2.241, 1.02, 15.068], [8.713, 5.728, 17.344], [2.434, 4.652, 18.439], [6.389, 2.713, 16.996], [5.406, 5.512, 15.166], [7.669, 0.924, 18.09], [9.266, 1.197, 17.038], [7.792, 8.776, 15.01], [5.826, 3.664, 14.676], [2.536, 3.229, 13.604], [3.892, 1.171, 12.906], [3.907, 8.582, 19.343], [8.39, 1.698, 15.377], [6.027, 7.461, 15.193], [1.596, 4.842, 15.463], [5.314, 9.891, 18.743], [9.914, 8.567, 17.482], [3.95, 10.113, 16.5], [0.209, 5.402, 17.526], [7.493, 3.388, 15.498], [5.285, 7.349, 18.907], [4.629, 8.827, 15.238], [8.087, 8.676, 13.088], [3.871, 7.302, 20.95], [3.786, 4.783, 20.634]]}, "structure_after_r2SCAN": {"cell_angstrom": [10.5, 10.5, 30.0], "elements": "O Si O O O O O O O O O O O Si Si Si O O Si Si O O O O Si Si O Si Si O Si O Si O O O O Si O Si Si O O O Si O O O O O Si O O O O O O O Si O Si O Si O O Si Si Si Si O O O O Hf O O O Hf O O O Hf O O Hf O O Hf Hf O O Hf O O O O Hf O O O O Hf Hf O Hf O Hf Hf O Hf O O O Hf O O Hf O O Hf O O O Hf Hf O Hf O O O O Hf Hf O O Hf O O O O O Hf O O O O Sc O O Nb O Nb Sc O O O Nb O O O O Nb O O Nb O Nb O O O", "tags": "10011000111011110011001000001110011011000111110101101001111000011100110012112122211122112221111112212122222121121222112122112111221221122111222111111111111111111111111111", "positions_angstrom": [[3.535, 7.156, 15.377], [8.002, 7.991, 6.287], [7.133, 3.147, 7.658], [8.027, 6.428, 9.59], [1.156, 6.278, 10.618], [8.863, 3.274, 5.75], [6.727, 7.056, 5.9], [1.797, 2.548, 8.737], [10.448, 7.738, 12.398], [4.9, 5.507, 13.245], [3.28, 7.844, 10.204], [3.029, 1.208, 6.823], [9.777, 10.357, 12.083], [5.105, -0.03, 12.308], [9.193, 4.004, 12.966], [1.48, 4.099, 13.768], [7.755, 9.486, 5.625], [6.931, 1.698, 5.401], [4.93, 4.887, 11.742], [2.609, 1.462, 13.397], [6.109, 5.636, 8.033], [7.339, 0.576, 7.762], [10.478, 2.309, 10.846], [2.779, 5.827, 8.639], [5.842, 5.8, 6.446], [6.678, 1.872, 8.528], [9.803, 2.257, 8.206], [6.895, 0.259, 6.203], [4.475, 8.831, 9.688], [1.388, 5.568, 13.08], [0.366, 6.224, 12.016], [10.271, 7.116, 8.418], [10.006, 3.238, 6.887], [1.65, 0.779, 12.295], [5.438, 3.328, 11.713], [5.298, 10.439, 6.205], [5.986, 5.618, 10.769], [6.736, 2.352, 11.616], [10.113, 4.796, 7.333], [2.876, 5.554, 7.039], [8.895, 7.682, 9.077], [7.101, 2.079, 10.06], [8.031, 2.992, 12.404], [4.796, 9.939, 10.828], [9.291, 8.809, 11.939], [0.085, 3.307, 13.424], [8.03, 8.326, 7.872], [3.492, 5.22, 11.068], [1.516, 6.285, 6.454], [1.09, 7.63, 16.611], [0.374, 0.764, 11.352], [4.183, 9.732, 8.371], [6.463, 0.881, 12.282], [0.881, 2.665, 6.238], [4.234, 6.1, 6.315], [9.07, 8.653, 10.336], [4.986, 9.126, 13.257], [7.512, 1.616, 20.579], [2.702, 6.31, 10.156], [3.01, 3.944, 6.846], [10.464, 6.344, 6.994], [6.355, 4.455, 5.631], [4.367, 0.51, 7.408], [9.534, 5.262, 12.003], [0.671, 0.336, 9.771], [6.425, 6.385, 9.438], [2.219, 2.569, 7.157], [7.271, 3.165, 6.045], [0.423, 1.904, 9.308], [5.746, 7.865, 9.421], [9.401, 7.14, 5.988], [5.075, 1.674, 8.311], [9.996, 9.797, 18.414], [9.204, 9.559, 23.92], [8.857, 7.182, 16.024], [3.933, 1.763, 17.102], [5.704, 8.095, 22.527], [5.601, 0.462, 17.037], [2.204, 0.318, 22.34], [2.204, 2.844, 22.529], [7.454, 0.352, 24.296], [9.317, 5.786, 20.194], [4.165, 4.964, 16.451], [7.425, 6.408, 20.689], [7.453, 6.977, 22.817], [3.952, 5.603, 24.288], [3.98, 9.441, 20.606], [2.389, 0.637, 16.828], [2.204, 9.561, 23.922], [3.955, 8.411, 24.348], [9.202, 0.313, 22.338], [5.878, 0.008, 20.276], [2.524, 9.701, 18.485], [8.571, 4.452, 14.411], [6.362, 9.651, 15.641], [0.462, 0.886, 20.744], [7.424, 2.693, 18.596], [3.954, 0.353, 24.292], [2.204, 8.094, 22.53], [8.784, 3.066, 16.854], [5.704, 5.57, 22.335], [4.017, 2.917, 19.004], [3.954, 1.728, 22.821], [9.204, 2.839, 22.532], [5.704, 4.312, 23.917], [7.451, 3.163, 24.347], [3.952, 6.979, 22.819], [0.477, 3.266, 18.303], [7.453, 8.411, 24.344], [2.145, 5.529, 20.144], [2.064, 1.833, 18.799], [0.455, 3.16, 24.347], [9.457, 1.898, 18.843], [5.705, 9.562, 23.92], [9.205, 8.09, 22.529], [0.451, 5.601, 24.297], [9.101, 0.281, 20.107], [3.854, 1.604, 20.653], [9.207, 5.562, 22.336], [2.309, 0.349, 20.202], [2.198, 5.567, 22.338], [3.954, 3.162, 24.347], [0.445, 4.305, 20.058], [2.222, 5.745, 16.696], [0.453, 6.974, 22.822], [0.525, 1.586, 16.791], [5.589, 5.66, 20.154], [5.871, 4.013, 19.05], [0.454, 8.41, 24.348], [7.453, 5.604, 24.288], [8.501, 4.461, 18.917], [2.203, 4.311, 23.92], [7.453, 1.726, 22.822], [0.537, 6.8, 20.715], [5.626, 1.519, 18.922], [0.454, 1.725, 22.821], [5.704, 2.845, 22.526], [9.386, 9.651, 15.916], [9.338, 6.945, 18.497], [2.553, 6.872, 18.587], [5.706, 0.319, 22.34], [9.204, 4.31, 23.921], [0.452, 0.35, 24.292], [6.927, 4.911, 16.226], [7.541, 9.523, 20.336], [2.222, 0.962, 14.871], [8.795, 5.359, 16.985], [2.421, 4.28, 18.289], [6.397, 2.384, 16.739], [5.371, 5.317, 15.145], [7.674, 0.564, 17.836], [9.238, 0.909, 16.768], [7.869, 8.512, 14.858], [5.814, 3.498, 14.462], [2.618, 3.081, 13.236], [4.079, 0.988, 12.982], [3.916, 8.2, 19.113], [8.318, 1.355, 15.096], [6.168, 7.195, 15.09], [1.787, 4.445, 15.288], [5.297, 9.541, 18.478], [10.006, 8.215, 17.24], [3.931, 9.824, 16.176], [0.263, 4.971, 17.241], [7.437, 3.058, 15.241], [5.301, 6.986, 18.67], [4.734, 8.52, 15.018], [8.054, 8.597, 12.932], [3.889, 6.889, 20.71], [3.828, 4.382, 20.413]]}, "run_times": ["melt and quench of 2 cells with the learned potential PET-MAD, 64 runs (170 atoms): 2,147 to 6,907 s each on 4 vCPUs (AMD EPYC, Intel Xeon).", "r²SCAN relaxation, 126 runs (170 atoms): 148 to 974 s each on 16 vCPUs (AMD EPYC, Intel Xeon).", "HSE06 single point, 4 runs (170 atoms): 543 to 800 s each on 16 vCPUs (AMD EPYC, Intel Xeon)."]}